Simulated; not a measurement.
{"fragment": "BH2", "formula": "BH2", "covered_by": "B*, 16 in the cell, or 11.8 a nm²", "face": "Ru(10-15)", "about": "Part of a network of reactions for the thermal atomic layer deposition of Ru on itself. The slab was cut from the crystal at rev-vdW-DF2's lattice (a = 2.711, c = 4.276 Å), and is 7.2 Å thick, with its lowest 50% of atoms held. It has narrow (0001) terraces, between steps of both close-packed sorts. In rev-vdW-DF2's tests of this slab with Cl, CO and an adatom, a finer k-mesh than the energies' moved an energy of adsorption by up to 0.01 eV (0.6%), a wider cell (where the site was the same) by 0.01 eV (0.6%), and more held layers by 0.13 eV (7.0%), where the percentages are of those energies' mean size.", "method": "Plane-wave PAW DFT in our DFT code. rev-vdW-DF2 made the structures and vibrations, from starts that learned potentials proposed, and r²SCAN+rVV10, optB88-vdW and RPBE are single points on those structures. optB88-vdW is close kin to rev-vdW-DF2, so their agreement shows little. RPBE has no dispersion, so it binds large fragments too weakly, to the slab and to each other. A star marks what is adsorbed. Energies are electronic, with no zero-point energy unless they say so. PET-MAD ran with D3 dispersion. The slab is Ru80, with its lowest 40 atoms held, in a cell of 1.35 nm² by 22.5 Å, with a dipole correction. Its k-mesh is 2×2 shifted for structures and 3×3 for energies, which are extrapolated from a Gaussian smearing of 0.2 eV. Each energy had a search for lower electronic states. rev-vdW-DF2's also tested for a magnet, and the other methods have spin only where it found one. In a bond or a structure the slab's atoms are marked (s) and the layer's (l), and z is from the slab's highest atom under the layer alone. Atoms count as bonded within 1.22 times the sum of their covalent radii plus 0.1 Å, and hollows of different stacking aren't told apart. Wavenumbers are with the slab held still, so by the reduced mass the stretch of a bond to one of its atoms is too low, by up to about half where that atom is much the lighter. The layer is held still too, so the stretch of a heavy atom's bond to one of its light atoms can be several times too low. The layer serves as the surface. Its atoms stay near their places in the lowest arrangement found in which all touch the slab, and none of the slab's moves by over about 1.8 Å. Each energy is taken against that layer alone. Whatever the equation names is added to the whole layer. Whether such a layer would form, or last at a process's temperature, isn't tested here.", "the_layer_alone_in_rev-vdW-DF2": {"copies_by_their_bonds": {"B to 5 Ru": 8, "B to 4 Ru": 3, "B to 3 Ru": 3, "B to 6 Ru": 2}, "contacts_of_bonding_length_between_copies": {"B–B": 10}, "copies_under_a_slab_atom": 1, "it_rebuilds_the_face": "It moves atoms of the slab by up to about 1.6 Å."}, "known_errors": ["Against 9 binding energies of H, O and small molecules on Ru, Rh and Ir, derived from measurements, the mean absolute error was 0.33 eV (29% of the mean size) in rev-vdW-DF2, 0.49 (43%) in r²SCAN+rVV10, 0.33 (29%) in optB88-vdW and 0.29 (25%) in RPBE. In rev-vdW-DF2, all of them were too strong. RPBE's error is mostly that of NH₃ and two alkanes, which it binds too weakly or not at all. In rev-vdW-DF2, 7 differences between them of over 0.2 eV (0.61 on average) were 25% off, and 100% had the right sign. So rev-vdW-DF2 missed our pass mark (0.2 eV and 25%, with differences under 50% off and 85% right in sign). Trends between faces are barely tested. No measured case had a halogen, a precursor or a large ligand, or was on Mo or a compound.", "That check is of clean faces. Among spectators only two values were checked, water's binding among O on Ru and CO's barrier to burning among O on Rh (with 0.44 of a layer, against the measured 0.5), and the mean absolute error was 0.18 eV (20% of the mean size) in rev-vdW-DF2, 0.33 (37%) in r²SCAN+rVV10, 0.18 (21%) in optB88-vdW and 0.27 (30%) in RPBE. These are too few for a pass.", "A lower arrangement may exist. A fragment that is no step's reactant has seldom had such a start.", "Of 161 random states and tops on covered faces, a search twice as long from another seed found one lower by over 0.1 eV for 29 (18%), by 1.12 eV at most, and only a higher one for 25. It found one for 1 of the 2 that had none.", "In 14 random cases with no spin in the narrower cells, VASP's r²SCAN+rVV10 gave the saddles' heights over their two ends within 0.008 eV of this program's on average (1.0% of their mean size), and 0.04 eV at worst."], "search": "The learned potential PET-MAD relaxed 32 starts, and then 16 changes to the lowest. Another learned potential relaxed the lowest again, with more starts. DFT relaxed 5 of the proposed structures.", "reaction": "BH3(g) → BH2* + 0.5 H2(g)", "its_energy_eV": {"covered": {"rev-vdW-DF2": -2.31, "r²SCAN+rVV10": -2.45, "optB88-vdW": -2.13, "RPBE": -1.81, "range": "0.64 eV, 29% of their mean size (0.32 eV without RPBE)", "signs": "agree"}, "clean": {"rev-vdW-DF2": -2.71, "r²SCAN+rVV10": -2.93, "optB88-vdW": -2.46, "RPBE": -2.2}}, "rise_from_the_clean_face_eV": {"rev-vdW-DF2": 0.4, "r²SCAN+rVV10": 0.48, "optB88-vdW": 0.32, "RPBE": 0.39, "range": "0.16 eV, 40% of their mean size (0.16 eV without RPBE)", "signs": "agree"}, "in_rev-vdW-DF2": {"bonded": "B to 3 Ru; H to 1 Ru", "bonded_on_the_clean_face": "B to 5 Ru; H to 1 Ru", "bonds_to_the_slab_Å": {"B1–Ru(s)": [2.16, 2.18, 2.22], "H3–Ru(s)": [1.73]}, "own_bonds_Å": {"B1–H2": 1.2, "B1–H3": 1.38}, "bader_charge_e": -0.1, "bader_charges_e": {"B1": 0.79, "H2": -0.54, "H3": -0.34}, "work_function_eV": {"the_layer_alone": 5.26, "with_it": 5.28}, "wavenumbers_cm-1": "263 336 448 519 588 711 1310 1690 2517", "structure_Å": "B1 0.00 0.00 0.58; H2 0.35 -0.41 1.65; H3 -0.68 1.14 0.94; Ru(s) 1.13 0.00 -1.29; Ru(s) -1.10 -1.51 -0.62; Ru(s) -1.28 1.20 -0.68"}, "run_times": ["a search for a fragment's layers with the learned potential PET-MAD (112 atoms): 5,247 s on 16 vCPUs (AMD EPYC).", "anneals by molecular dynamics, and relaxations with a learned potential, and not DFT (96 atoms): 111 s on one shared H100.", "relaxations with a learned potential, and not DFT, 2 runs (96 to 99 atoms): 2 to 12 s each on one shared H100.", "rev-vdW-DF2 relaxation of a slab in our DFT code, 9 runs (96 to 99 atoms): 114 to 387 s each on 16 vCPUs (AMD EPYC, Intel Xeon).", "rev-vdW-DF2 single point on a slab in our DFT code, with a search for lower electronic states, 4 runs (96 to 99 atoms): 38 to 728 s each on 16 vCPUs (AMD EPYC, Intel Xeon).", "a search for a fragment's poses with the learned potential PET-MAD (99 atoms): 253 s on 16 vCPUs (Intel Xeon).", "r²SCAN+rVV10 single point on a slab in our DFT code, with a search for lower electronic states, 2 runs (96 to 99 atoms): 226 to 266 s each on 16 vCPUs (AMD EPYC).", "optB88-vdW single point on a slab in our DFT code, with a search for lower electronic states, 2 runs (96 to 99 atoms): 136 to 174 s each on 16 vCPUs (AMD EPYC, Intel Xeon).", "RPBE single point on a slab in our DFT code, with a search for lower electronic states, 2 runs (96 to 99 atoms): 63 to 185 s each on 16 vCPUs (AMD EPYC, Intel Xeon).", "rev-vdW-DF2 force constants of an adsorbate by finite differences in our DFT code (99 atoms): 356 s on 16 vCPUs (AMD EPYC)."]}